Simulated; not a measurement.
{"material": "amorphous SiO₂/largely crystalline HfO₂ with an oxide layer of 75% Ta and 25% Pr", "family": "dipole layers between amorphous silica and largely crystalline hafnia", "design": {"dopant": "Pr", "codopant": "Ta", "share": 75}, "added_cations_1e14_per_cm2": {"Pr": 1.81, "Ta": 5.44}, "method": "Learned potentials made this structure. NEP89 quenched the two films, and PET-MAD relaxed them, and then, with every mass set to 25 u, melted the middle of the stack at 5000 K, held it at 3200 K for 4.5 ps, cooled it to 1400 K in 9 ps and then to 100 K, and relaxed it. r²SCAN in our DFT code at 500 eV (PAW, Γ point, dipole correction) then relaxed it for up to 12 steps, towards 0.12 eV/Å. Atoms tagged 0 stayed where the potentials put them, and those tagged 2 moved as one body. The undoped stacks' and crystalline oxides' values were calculated beforehand in our DFT code, with the same PAW files. A threshold shift is the vacuum step of a blank, which is the same stack with a layer of HfO₂, less this stack's. The learned potential is poor for open 4f shells, so it melted La in place of Pr, and only the DFT relaxation tells the two apart. There Pr is trivalent, with its 4f electrons held in the core, so their levels are left out of the gap.", "check_against_measurements": "This method missed its check: for six elements, differences between mean shifts were 0.32 V off, where 0.25 was allowed and predicting no change gives 0.44. That supports a large change's direction, and not its size. The other quantities are unchecked. No measured shift was compared for Pr.", "limits": "There is no silicon channel, gate metal or fixed charge, and the layer was put at the interface by hand. The potentials have no explicit long-range electrostatics. PET-MAD's energies favour large dipoles more than r²SCAN's do, so it probably exaggerates differences between layers. The slab's free faces can set its gap. The melt's height is fixed by an assumed volume for each oxide, which the added thickness mostly repeats.", "note": "This is one small glass. Its step scatters from glass to glass by 0.6 to 1.2 V, depending on the layer, so only the mean of many is a prediction. A state's shares are as our DFT code divides it among the atoms, and another division would give other shares.", "caution": "Some of these results are doubtful; see the notes after them.", "zero_of_the_shifts": "The blank only adds HfO₂ to HfO₂, which should shift nothing, yet its vacuum step lies 0.26 ± 0.05 V from that of the stack with no layer, for an unknown cause. So the zero of these shifts is unsure by about that much, and those from the blank were mostly more negative than the measured ones. This layer's mean shift is negative from the blank and positive from the stack with no layer, so the calculation doesn't show which way it moves a threshold.", "threshold_shift_of_all_cells_V": {"mean": -0.26, "standard_error": 0.074, "cells": 127, "mean_from_the_stack_with_no_layer": 0.009}, "r2SCAN": {"vacuum_step_hafnia_less_silica_eV": -0.243, "slab_gap_eV": 3.536, "highest_filled_state_shares": {"O": 0.94, "Si": 0.0, "Hf": 0.06, "Ta": 0.01, "Pr": 0.0}, "lowest_empty_state_shares": {"O": 0.37, "Si": 0.01, "Hf": 0.05, "Ta": 0.54, "Pr": 0.03}, "threshold_shift_V": -0.784, "largest_force_left_eV_per_angstrom": 0.403, "dopants": {"Pr": {"effective_coordination_number": 6.02, "oxygen_bond_angstrom": 2.448, "share_of_its_oxygens_on_Si": 0.08, "share_of_its_oxygens_on_Hf": 0.54}, "Ta": {"effective_coordination_number": 4.76, "oxygen_bond_angstrom": 1.923, "share_of_its_oxygens_on_Si": 0.21, "share_of_its_oxygens_on_Hf": 0.42}}, "Si_O_Si_bridges": 45, "oxygens_on_one_Si": 6, "O_O_bonds": 0}, "structure_from_the_learned_potentials": {"cell_angstrom": [10.5, 10.5, 30.0], "elements": "O Si O Si O O O O O O Si O Si O O O O Si O Si O O O Si O O Si O O O O Si Si Si O O Si O Si O O O O O O O Si Si Si O Si O Si Si O Si O O O O Si O Si Si O O O O O O Si O O Hf O O O O O O O Hf O O Hf O O Hf Hf Hf Hf O O O O O Hf O O O O O Hf O Hf Hf Hf O Hf O Hf Hf O O O Hf O Hf Hf O O O O Hf O O O O O O Hf O O Hf O O Hf O O Hf Hf O O O O O O Ta Pr O O O Pr O Ta O O Ta Ta O O O O Ta O O O O O Ta", "tags": "10001100010110110101101110011001111100011100111000100111100001000000010011211212221112221112221121211221212112211211211221221222211222112112221111111111111111111111111111", "positions_angstrom": [[3.008, 3.553, 12.252], [8.499, 0.38, 6.562], [6.005, 5.307, 8.155], [9.253, 5.872, 7.098], [6.972, 2.01, 12.182], [6.952, 3.763, 10.092], [2.183, 1.842, 8.343], [8.112, 10.235, 8.006], [0.698, 2.908, 6.423], [6.234, 8.985, 9.402], [9.8, 2.844, 7.27], [9.8, 5.907, 10.691], [0.976, 1.746, 9.438], [5.594, 0.103, 7.536], [1.351, 1.85, 13.106], [8.989, 0.5, 11.16], [1.512, 9.627, 8.012], [6.488, 8.46, 10.902], [10.091, 1.973, 8.606], [9.132, 7.207, 9.974], [4.37, 3.863, 9.892], [7.318, 10.379, 5.55], [6.714, 0.993, 9.872], [4.09, 4.407, 11.385], [6.803, 9.772, 11.849], [7.854, 5.862, 6.265], [1.434, 7.113, 6.248], [7.345, 5.666, 16.887], [2.88, 8.223, 9.974], [1.994, 0.681, 5.983], [9.397, 4.352, 7.636], [8.71, 7.264, 14.467], [10.281, 9.998, 11.026], [1.384, 3.148, 12.16], [0.386, 4.368, 12.576], [5.134, 7.807, 11.443], [5.011, 2.874, 6.348], [5.503, 6.865, 6.047], [4.252, 7.87, 6.055], [7.684, 7.383, 10.74], [1.174, 0.457, 20.943], [0.89, 0.334, 10.202], [9.069, 6.907, 8.361], [4.816, 9.271, 5.339], [9.93, 8.602, 10.262], [3.498, 5.864, 11.13], [6.951, 3.602, 11.711], [2.5, 8.381, 8.404], [2.096, 2.129, 6.739], [8.59, 2.023, 6.54], [3.569, 7.467, 11.237], [5.71, 4.23, 5.766], [5.738, 3.947, 9.031], [9.585, 5.286, 12.185], [8.257, 4.33, 12.274], [7.407, 0.692, 11.314], [9.655, 0.771, 14.683], [1.685, 7.072, 7.868], [0.053, 6.23, 6.13], [9.991, 10.393, 6.256], [1.025, 9.971, 6.482], [5.491, 4.176, 12.234], [6.66, 10.376, 8.718], [6.28, 5.552, 6.554], [3.852, 8.416, 7.522], [5.303, 1.534, 5.466], [3.381, 3.003, 6.314], [5.571, 2.79, 7.892], [1.128, 8.597, 5.653], [1.141, 2.88, 10.58], [5.718, 0.02, 5.913], [2.946, 6.941, 5.562], [8.018, 1.497, 16.821], [8.396, 9.409, 19.136], [6.381, 9.246, 22.841], [9.592, 6.675, 15.68], [2.864, 8.858, 19.027], [6.378, 3.999, 22.842], [10.29, 8.546, 20.091], [8.131, 3.673, 24.653], [8.13, 8.924, 24.654], [4.628, 5.113, 23.136], [2.341, 1.041, 18.651], [10.283, 3.193, 19.548], [9.688, 1.599, 20.548], [9.879, 9.247, 22.837], [1.137, 1.231, 24.601], [8.129, 10.362, 23.128], [1.222, 4.529, 19.151], [2.993, 1.488, 20.607], [2.97, 4.929, 16.257], [9.882, 1.272, 22.646], [4.631, 1.231, 24.6], [2.877, 4.0, 22.843], [4.201, 1.113, 16.525], [7.927, 7.604, 19.805], [4.631, 10.361, 23.128], [2.107, 6.652, 15.385], [1.128, 3.671, 24.661], [9.83, 0.409, 18.958], [1.472, 0.971, 15.878], [6.38, 6.523, 22.651], [2.879, 7.777, 24.232], [8.219, 5.369, 21.001], [2.879, 2.524, 24.228], [4.678, 3.934, 19.47], [9.88, 2.526, 24.229], [4.835, 2.496, 20.819], [0.593, 7.011, 16.87], [1.125, 8.924, 24.655], [1.13, 5.111, 23.135], [9.768, 6.653, 20.516], [6.495, 10.307, 18.934], [2.882, 1.277, 22.64], [8.129, 0.038, 20.966], [1.129, 9.726, 19.104], [4.625, 3.671, 24.656], [6.386, 6.37, 20.57], [4.796, 9.02, 19.1], [9.883, 3.996, 22.842], [8.123, 1.234, 24.598], [0.9, 5.479, 20.904], [1.136, 6.483, 24.604], [1.128, 10.363, 23.127], [4.7, 5.237, 21.016], [2.884, 6.527, 22.648], [2.878, 9.251, 22.846], [9.879, 6.523, 22.651], [8.132, 6.483, 24.606], [5.906, 2.881, 15.404], [6.398, 1.255, 20.416], [6.378, 1.273, 22.642], [4.631, 8.92, 24.654], [6.381, 7.775, 24.233], [6.435, 0.17, 15.316], [6.268, 5.061, 19.054], [9.88, 7.779, 24.23], [0.508, 8.79, 17.503], [10.094, 5.901, 18.562], [6.378, 2.526, 24.226], [8.132, 5.113, 23.133], [4.63, 6.48, 24.61], [5.221, 7.931, 20.55], [4.506, 0.067, 20.74], [8.719, 8.889, 14.432], [2.921, 3.181, 15.241], [4.758, 5.501, 15.813], [6.072, 6.751, 16.185], [4.211, 1.8, 14.047], [5.592, 7.872, 17.646], [7.923, 2.535, 20.311], [2.788, 7.791, 12.603], [8.225, 4.064, 18.349], [2.634, 3.39, 20.029], [6.089, 1.669, 16.704], [2.967, 10.247, 13.951], [1.23, 3.495, 17.248], [2.448, 2.047, 16.976], [2.873, 8.311, 14.41], [7.111, 6.995, 14.585], [9.347, 6.553, 13.144], [3.752, 3.672, 17.687], [8.32, 9.235, 17.129], [0.87, 0.164, 14.14], [2.102, 5.91, 17.86], [5.998, 2.424, 18.515], [1.083, 8.949, 14.969], [4.51, 8.101, 15.125], [0.36, 9.775, 12.499], [8.257, 10.342, 15.64]]}, "structure_after_r2SCAN": {"cell_angstrom": [10.5, 10.5, 30.0], "elements": "O Si O Si O O O O O O Si O Si O O O O Si O Si O O O Si O O Si O O O O Si Si Si O O Si O Si O O O O O O O Si Si Si O Si O Si Si O Si O O O O Si O Si Si O O O O O O Si O O Hf O O O O O O O Hf O O Hf O O Hf Hf Hf Hf O O O O O Hf O O O O O Hf O Hf Hf Hf O Hf O Hf Hf O O O Hf O Hf Hf O O O O Hf O O O O O O Hf O O Hf O O Hf O O Hf Hf O O O O O O Ta Pr O O O Pr O Ta O O Ta Ta O O O O Ta O O O O O Ta", "tags": "10001100010110110101101110011001111100011100111000100111100001000000010011211212221112221112221121211221212112211211211221221222211222112112221111111111111111111111111111", "positions_angstrom": [[2.999, 3.493, 12.204], [8.499, 0.38, 6.562], [6.005, 5.307, 8.155], [9.253, 5.872, 7.098], [6.98, 2.002, 12.182], [6.937, 3.744, 10.096], [2.183, 1.842, 8.343], [8.112, 10.235, 8.006], [0.698, 2.908, 6.423], [6.22, 8.991, 9.39], [9.8, 2.844, 7.27], [9.794, 5.915, 10.666], [0.971, 1.753, 9.445], [5.594, 0.103, 7.536], [1.129, 1.986, 13.09], [8.994, 0.454, 11.199], [1.512, 9.627, 8.012], [6.487, 8.458, 10.885], [10.091, 1.973, 8.606], [9.165, 7.24, 9.971], [4.363, 3.966, 9.886], [7.318, 10.379, 5.55], [6.74, 0.994, 9.867], [4.081, 4.42, 11.41], [6.759, 9.776, 11.835], [7.854, 5.862, 6.265], [1.434, 7.113, 6.248], [7.319, 6.081, 16.837], [2.902, 8.184, 9.951], [1.994, 0.681, 5.983], [9.397, 4.352, 7.636], [8.62, 7.404, 14.358], [10.328, 9.998, 11.109], [1.351, 3.23, 12.115], [0.419, 4.488, 12.541], [5.163, 7.732, 11.395], [5.011, 2.874, 6.348], [5.503, 6.865, 6.047], [4.252, 7.87, 6.055], [7.717, 7.429, 10.715], [0.996, 0.941, 20.783], [0.901, 0.36, 10.243], [9.069, 6.907, 8.361], [4.816, 9.271, 5.339], [10.009, 8.598, 10.314], [3.437, 5.877, 11.313], [6.96, 3.592, 11.712], [2.5, 8.381, 8.404], [2.096, 2.129, 6.739], [8.59, 2.023, 6.54], [3.576, 7.487, 11.254], [5.71, 4.23, 5.766], [5.738, 3.947, 9.031], [9.567, 5.326, 12.165], [8.272, 4.321, 12.25], [7.415, 0.677, 11.316], [9.509, 0.863, 14.633], [1.685, 7.072, 7.868], [0.053, 6.23, 6.13], [9.991, 10.393, 6.256], [1.025, 9.971, 6.482], [5.483, 4.132, 12.25], [6.66, 10.376, 8.718], [6.28, 5.552, 6.554], [3.852, 8.416, 7.522], [5.303, 1.534, 5.466], [3.381, 3.003, 6.314], [5.571, 2.79, 7.892], [1.128, 8.597, 5.653], [1.106, 2.934, 10.544], [5.718, 0.02, 5.913], [2.946, 6.941, 5.562], [7.895, 1.398, 16.712], [8.307, 9.822, 18.697], [6.189, 9.731, 22.695], [9.59, 7.004, 15.599], [2.563, 9.264, 18.454], [6.187, 4.485, 22.696], [10.296, 9.02, 20.099], [7.94, 4.158, 24.507], [7.939, 9.41, 24.508], [4.437, 5.599, 22.99], [2.237, 1.49, 18.576], [10.146, 3.612, 19.4], [9.514, 2.019, 20.411], [9.688, 9.733, 22.692], [0.946, 1.716, 24.455], [7.938, 10.848, 22.982], [1.022, 5.018, 19.029], [2.833, 2.028, 20.481], [2.836, 5.254, 16.144], [9.691, 1.758, 22.5], [4.44, 1.716, 24.454], [2.685, 4.486, 22.697], [4.196, 1.365, 16.586], [7.802, 8.179, 19.686], [4.439, 10.846, 22.982], [2.089, 6.924, 15.156], [0.936, 4.156, 24.515], [9.673, 0.888, 18.78], [1.366, 1.301, 15.865], [6.188, 7.009, 22.505], [2.688, 8.262, 24.086], [8.004, 5.892, 20.813], [2.687, 3.01, 24.082], [4.533, 4.456, 19.377], [9.688, 3.012, 24.083], [4.711, 2.975, 20.65], [0.547, 7.636, 16.676], [0.934, 9.41, 24.509], [0.938, 5.597, 22.989], [9.626, 7.187, 20.412], [6.3, 10.806, 18.622], [2.69, 1.763, 22.494], [7.958, 0.462, 20.731], [0.918, 10.208, 18.967], [4.434, 4.156, 24.51], [6.147, 7.002, 20.421], [4.501, 9.551, 18.801], [9.691, 4.482, 22.696], [7.931, 1.72, 24.452], [0.727, 5.939, 20.795], [0.944, 6.969, 24.458], [0.937, 10.849, 22.981], [4.529, 5.771, 20.903], [2.693, 7.012, 22.502], [2.686, 9.737, 22.7], [9.688, 7.008, 22.505], [7.94, 6.968, 24.46], [5.941, 3.124, 15.463], [6.263, 1.671, 20.263], [6.186, 1.759, 22.496], [4.439, 9.406, 24.508], [6.189, 8.26, 24.087], [6.223, 0.498, 14.889], [6.01, 5.698, 18.919], [9.688, 8.265, 24.084], [-0.203, 9.217, 17.596], [9.923, 6.36, 18.528], [6.186, 3.011, 24.08], [7.94, 5.598, 22.987], [4.438, 6.966, 24.464], [4.919, 8.5, 20.291], [4.304, 0.568, 20.516], [8.63, 9.017, 14.159], [2.949, 3.432, 15.162], [4.673, 5.854, 15.876], [6.006, 7.104, 16.142], [4.386, 1.938, 14.093], [5.352, 8.236, 17.548], [7.767, 2.994, 20.314], [2.807, 8.044, 12.534], [8.066, 4.699, 18.546], [2.496, 3.934, 19.902], [6.063, 1.941, 16.809], [2.87, 10.529, 13.954], [1.229, 3.899, 17.104], [2.408, 2.43, 16.882], [2.872, 8.592, 14.337], [7.03, 7.132, 14.472], [9.284, 6.576, 13.116], [3.688, 4.008, 17.584], [7.759, 9.256, 16.782], [0.776, 0.412, 14.213], [1.902, 6.346, 17.656], [6.037, 2.971, 18.42], [1.136, 9.207, 15.238], [4.526, 8.398, 14.962], [0.415, 9.826, 12.59], [7.941, 10.43, 15.335]]}, "notes_on_the_results": {"known_limit": "Where our DFT code holds a lanthanide's 4f shell in the core, it uses pslibrary's PAW files with an added f projector. That projector was set by agreement with VASP, so a repeat in VASP isn't wholly independent. "}, "run_times": ["melt and quench of 2 cells with the learned potential PET-MAD, 64 runs (170 atoms): 3,091 to 5,997 s each on 4 vCPUs (AMD EPYC, Intel Xeon).", "r²SCAN relaxation in our DFT code, 128 runs (170 atoms): 136 to 836 s each on 16 vCPUs (AMD EPYC, Intel Xeon).", "HSE06 single point in our DFT code, 4 runs (170 atoms): 491 to 578 s each on 16 vCPUs (AMD EPYC)."]}